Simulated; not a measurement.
{"formula": "BaLaSi", "space_group": "Pnma", "property": "magnetic moments under pressure", "method": {"name": "r²SCAN, from cells of slightly less and more volume with the shape and atoms relaxed, at 0 K", "program": "dft", "known_error": "In our tests of r²SCAN on three strongly magnetic metals, the net moment's fall with pressure was within 12% of the measured one in two of them, but three times too small in YFe₂, and in 29 crystals whose d ln m/d ln V was 1 or more, another meta-GGA found no magnetic order in half, and typically differed by a factor of two in the rest."}, "notes": ["The remaining notes are on the crystal's structure and ground state.", "r²SCAN can give a metal moments that are too large, or that the real one lacks, and can choose the wrong order."], "structure": {"cell": {"a": 8.91, "b": 5.261, "c": 8.671}, "sites": [["Ba", "4c", 0.0153, 0.25, 0.1777], ["La", "4c", 0.1535, 0.25, 0.5998], ["Si", "4c", 0.3031, 0.25, 0.921]], "relaxed_in": "r²SCAN", "starting_structure": "a calculated one from the Alexandria database"}, "values": {"log_moment_slope_with_log_volume": 1.39, "hydrostatic_bulk_modulus_GPa": 35.2}, "ground_state": {"method": "r²SCAN", "program": "dft", "energy_above_hull_meV_per_atom": 49, "magnetic_order": "ferromagnetic"}, "notes_on_the_results": {"notes": ["With 2% less and more volume (steps of 0.02 in ln V), and the shape and atoms relaxed, in the same magnetic order, the pressure changes by +0.73 and −0.67 GPa, which is a bulk modulus of 35.2 GPa. Each 1% of volume changes a by 0.40%, b by 0.29% and c by 0.31%.", "The integral of the spin density's size, which is 0.32 μB per atom, changes by −3.02% when squeezed and by +2.56% when stretched, so d ln m/d ln V is 1.39. The net moment changes by −0.023 and +0.019 μB per formula unit."]}, "run_times": {"this_property": ["r²SCAN relaxation in a fixed cell, 8 runs (12 atoms, 224 k-points, spin-polarised): from 24 s (3 steps) to 1.8 min (4 steps) on 16 vCPUs, summing to 8.7 min."]}}